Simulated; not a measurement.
{"formula": "Ca6PdIn5", "space_group": "Immm", "property": "orbital make-up of the electronic states", "method": {"name": "r²SCAN, with Löwdin's projections of the states", "program": "our DFT code", "known_error": "In our tests on 61 crystals, our DFT code and VASP agreed within 0.05 eV on a centre and 1 point on a share nine times in ten, but another choice of orbitals often changes a share by 10 to 60% of itself, and typically moves a centre by 0.1 eV, or by 0.3 for an early metal's d and 0.7 for a metal's p."}, "notes": ["Our DFT code projects the states on free atoms' orbitals, made orthogonal by Löwdin's method, and our own script averages over energy, so counts and shares are approximate.", "A shell's centre is the mean energy of the middle 80% of its filled states, over all its element's atoms, and its marks are the means around their 10% and 90% points. Its count includes its share of the bonds, so a formally empty shell has one too.", "Energies are from the Fermi level, and states are counted down to −12 eV, or −17 for In 5s and In 5p. A shell may have gaps between its marks, so its centre is a mean and needn't be a level. Weight in a distant band can pull a mark far out, and the centre too.", "Densities of states are of both spins, and are converged to about 5%, except beside narrow peaks and in dips. Those at the Fermi level are averaged over about 0.1 eV, so beside a steep edge they take in its tail.", "The rest of the states lies in shells that aren't named, such as most elements' outer s, or in no orbital, as between the atoms. Most metals' empty p shells aren't projected on, so their neighbours' counts and shares take in part of that weight.", "The empty d shell of Ca is projected on for the shares, and not for the counts.", "The d shell of Ca is wide enough to take in part of the neighbours' states, so its weight at the Fermi level can be too high.", "These states are calculated without spin–orbit coupling, which would split In 5p."], "values": {"filled_shells": {"Pd 4d": {"electrons_per_atom": 9.6, "centre_eV": -2.49, "lower_mark_eV": -2.7, "upper_mark_eV": -2.0}, "In 5s": {"electrons_per_atom": 1.6, "centre_eV": -5.26, "lower_mark_eV": -6.7, "upper_mark_eV": -2.3}, "In 5p": {"electrons_per_atom": 2.8, "centre_eV": -1.55, "lower_mark_eV": -4.2, "upper_mark_eV": -0.3}}, "states_at_the_fermi_level_per_eV_per_atom": 0.52, "mean_states_per_eV_per_atom_in_ranges_from_the_fermi_level": {"−1.5 to 0 eV": 0.59, "−0.3 to 0 eV": 0.52, "0 to 0.3 eV": 0.46, "0 to 1.5 eV": 0.43}, "shares_at_the_fermi_level_percent": {"In 5p": 49, "Ca 3d": 35, "In 5s": 4, "Pd 4d": 3, "the rest": 8}, "states_at_the_fermi_level_per_eV_per_atom_of_its_element": {"Ca 3d": 0.37, "Pd 4d": 0.22, "In 5s": 0.054, "In 5p": 0.61}}, "structure": {"cell": {"a": 5.356, "b": 7.547, "c": 16.069}, "sites": [["Ca", "4g", 0, 0.2334, 0], ["Ca", "8l", 0, 0.2601, 0.3415], ["Pd", "2b", 0, 0.5, 0.5], ["In", "2c", 0.5, 0.5, 0], ["In", "4i", 0, 0, 0.1752], ["In", "4j", 0.5, 0, 0.3318]], "relaxed_in": "r²SCAN", "starting_structure": "a calculated one from the Alexandria database"}, "ground_state": {"method": "r²SCAN", "program": "our DFT code", "energy_above_hull_meV_per_atom": 44, "magnetic_order": "none"}, "notes_on_the_results": {"notes": ["Within 1.5 eV of the Fermi level the density of states, per eV and atom and averaged over about 0.1 eV, is highest (0.75) at −0.95 eV. Within 1.5 eV of the Fermi level it is lowest (0.38) at +0.45 eV."]}, "run_times": {"this_property": ["Our DFT code, r²SCAN single point with density of states, 2 runs (12 atoms, 7×7×7 k-mesh, 13×13×13 k-mesh for the density of states): 61 to 69 s each on 16 vCPUs (AMD EPYC).", "Of these, the runs added for the analysis of the shells (methods run: r²SCAN) used 18 vCPU-minutes.", "Of these, the runs added for the analysis of the Fermi level (methods run: r²SCAN) used 16 vCPU-minutes.", "A calculation may also rest on runs that weren't added for it."]}}